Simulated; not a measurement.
{"formula": "YNi11Si", "space_group": "C2/m", "property": "relaxed structure and formation energy", "method": {"name": "r²SCAN", "program": "dft", "known_error": "On magnetic metals in our tests, it missed measured formation enthalpies by 0.08 eV per atom and volumes by 2% on average. Its competing phases and elements may have used any of our builds. Put on one zero, their energies agreed within 0.13 meV per atom in nine of ten, but about one magnetic run in fifty ended in another state."}, "notes": ["A learned potential took the relaxation's first steps, and DFT finished it. No distortion of lower symmetry was looked for, except any that an order of spins or orbitals brings, so the crystal may be unstable against one.", "The hull is built from a list of measured and predicted phases of these elements, in the same method. Most of those were relaxed by a learned potential and then loosely by DFT, which in a few left the potential's cell as it was.", "In our tests the cohesive energies of 22 transition metals missed by 0.4 eV per atom on average, and a compound carries its elements' errors in proportion.", "The states at the Fermi level are averaged over about 0.1 eV.", "A label such as Ni1 counts that element's sites, in the structure's order.", "The formation energy is relative to hcp Y (ferromagnetic in r²SCAN, unlike the real metal; the moments lower that metal by about 40 meV per Y atom), ferromagnetic fcc Ni and diamond Si.", "Our list of phases has no other structure of this formula, so none was compared.", "r²SCAN can give a metal moments that are too large, or that the real one lacks, and can choose the wrong order."], "structure": {"cell": {"a": 4.619, "b": 11.499, "c": 6.156, "beta": 110.16}, "sites": [["Y", "2a", 0, 0, 0], ["Ni", "2c", 0, 0, 0.5], ["Ni", "4e", 0.25, 0.25, 0], ["Ni", "8j", 0.1029, 0.3877, 0.2289], ["Ni", "8j", 0.1661, 0.178, 0.3536], ["Si", "2d", 0, 0.5, 0.5]], "relaxed_in": "r²SCAN", "before_relaxation": {"source": "a calculated one from the Alexandria database", "space_group": "C2/m", "cell": {"a": 4.675, "b": 11.584, "c": 6.204, "beta": 110.43}, "sites": [["Y", "2a", 0, 0, 0], ["Ni", "2c", 0, 0, 0.5], ["Ni", "4e", 0.25, 0.25, 0], ["Ni", "8j", 0.1036, 0.3887, 0.2271], ["Ni", "8j", 0.1667, 0.1769, 0.354], ["Si", "2d", 0, 0.5, 0.5]]}}, "values": {"formation_energy_eV_per_atom": -0.238, "energy_above_hull_meV_per_atom": 42, "cohesive_energy_eV_per_atom": 4.85, "band_gap_eV": 0.0, "states_at_fermi_level_per_eV_per_atom": 1.04, "unenhanced_sommerfeld_coefficient_mJ_per_K2_per_mol_of_atoms": 2.44, "density_g_per_cm3": 8.25, "volume_Å3_per_atom": 11.81, "magnetic_order": "ferromagnetic", "kind_of_order_is_decided_in_this_method": true, "net_moment_μB_per_formula_unit": 5.08, "dimensions_of_bonding": 3, "is_polar": false, "nearest_neighbours_Å": {"Ni–Si": 2.29, "Ni–Ni": 2.31, "Y–Ni": 2.89}, "neighbours": {"Y": "18 Ni at 2.89 to 3.10 Å and 2 Si at 3.15 Å", "Ni1": "2 Si at 2.31 Å, 8 Ni (4 at 2.39 and 4 at 2.46 Å) and 2 Y at 3.08 Å", "Ni2": "10 Ni at 2.31 to 2.50 Å and 2 Y at 3.10 Å [icosahedron]", "Ni3": "1 Si at 2.29 Å, 9 Ni at 2.36 to 2.65 Å and 2 Y at 2.95 and 2.97 Å", "Ni4": "11 Ni at 2.37 to 2.84 Å, 1 Si at 2.53 Å and 1 Y at 2.89 Å", "Si": "10 Ni (4 at 2.29, 2 at 2.31 and 4 at 2.53 Å) and 2 Y at 3.15 Å [icosahedron]"}, "lowest_mixture_of_other_formulas": [{"formula": "YNi9Si2", "space_group": "I4_1/amd", "share_of_atoms": 0.462, "formation_energy_eV_per_atom": -0.46, "structure_is_by_analogy": true}, {"formula": "Ni", "share_of_atoms": 0.308}, {"formula": "YNi5", "space_group": "P6/mmm", "share_of_atoms": 0.231, "formation_energy_eV_per_atom": -0.292, "structure_is_from": "the Materials Project"}], "energy_above_that_mixture_meV_per_atom": 42}, "notes_on_the_results": {"notes": ["The relaxed crystal is itself among the listed phases, one from Alexandria."]}, "run_times": {"relaxation_and_ground_state": ["The learned potential PET-OMat, first guess at the structure, which DFT may not use (13 atoms): 8 s on 4 vCPUs (AMD EPYC).", "r²SCAN single point, 2 runs (13 atoms, spin-polarised): 3 s (60 k-points) and 4 s (640 k-points) on one H100 GPU.", "r²SCAN single point, 4 runs (light settings): from 19 s (13 atoms, 240 k-points) to 97 s (26 atoms, 135 k-points, spin-polarised) on 4 vCPUs, summing to 4.7 min.", "r²SCAN single point (13 atoms, 240 k-points, spin-polarised, light settings): 10 s on 16 vCPUs (AMD EPYC).", "r²SCAN relaxation (13 atoms, 240 k-points, spin-polarised, 5 steps): 5 s on one H100 GPU.", "r²SCAN single point, 9 runs (spin-polarised, light settings): from 23 s (13 atoms, 240 k-points) to 16 min (26 atoms, 135 k-points) on 16 vCPUs, summing to 29 min.", "r²SCAN single point, 9 runs (spin-polarised, light settings): from 2.2 min to 6.1 min (both of those: 26 atoms, 135 k-points) on 4 vCPUs, summing to 36 min.", "r²SCAN single point (13 atoms, 648 k-points, spin-polarised): 55 s on one H100 GPU.", "r²SCAN relaxation (13 atoms, 240 k-points, spin-polarised, 6 steps): 7.6 min on 16 vCPUs (AMD EPYC).", "r²SCAN single point with band energies, 2 runs (13 atoms, 640 k-points, bands at 219 k-points, spin-polarised): 3.6 to 3.9 min each on 4 vCPUs (Intel Xeon 6975P-C).", "Together these used 13 vCPU-hours and 66 s of an H100."]}}